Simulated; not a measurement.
{"series": "Core levels after adsorption of CFx on Ir(111), with a quarter layer of O in fcc hollows (2×2)", "what_changes": "the number of F", "about": "These values are gathered from the members' own records, and the series may have further members that aren't given here. A pair of members is compared in the methods that have both. The methods disagree on it if two put it in opposite orders, each by more than any stated margin, and it's otherwise too close to tell if one is within that margin. Signs are counted likewise. A percentage is null where the mean size is within the margin. Agreement between methods doesn't show that they're right.", "quantities": [{"quantity": "C 1s binding energy from the Fermi level, in eV", "methods_and_checks": ["Plane-wave PAW DFT in VASP 6.6.1, as the difference of total energies with and without a core hole, corrected on a surface for the hole's periodic images. Each functional takes the same structure, which r²SCAN+rVV10 in our DFT code relaxed, mostly from a learned potential's proposal. Each element's binding energies are tied to one measured line, so the functionals' agreement on their size shows little, and it's their changes between members that test them. The runs have a frozen core, and on our test molecules r²SCAN's 2p shifts of Al, Si, P and S were on average 6 to 7% larger than all-electron PySCF's, by up to 0.6 eV, and some metals' were off by as large a share or more. A small shift whose initial- and final-state parts nearly cancel can be off by a larger one. A member with unlike atoms of an element gives the sort that its note names. Unless the quantity names an element, that atom can be of another element from one member to the next, as the one that binds comes first. Outside metals each face has its own zero, its vacuum level, so a change of binding energy between faces includes that of their potentials, and spectra wouldn't show it as it stands. Members can differ in their site and coverage, and their own records have the known errors."], "members": [{"member": "CF", "note": "1s of C in CF, bonded to F, and to O and Ir of the surface; its sort is unchecked against measurements", "r²SCAN": 287.19, "RPBE": 287.05, "PBEsol": 287.22}, {"member": "CF2", "note": "1s of C in CF2, bonded to 2 F, and to Ir of the surface; its sort is unchecked against measurements", "r²SCAN": 287.68, "RPBE": 287.51, "PBEsol": 287.71}, {"member": "CF3", "note": "1s of C in CF3, bonded to 3 F, and to O of the surface; its sort is unchecked against measurements", "r²SCAN": 291.4, "RPBE": 291.08, "PBEsol": 291.1}], "agreement": {"margin": 0.1, "all methods": {"on_each_member's_sign": {"agree": 3, "disagree": 0}, "on_each_pair's_order": {"agree": 3, "disagree": 0}}, "RPBE against r²SCAN": {"on_each_member's_sign": {"agree": 3, "disagree": 0}, "on_each_pair's_order": {"agree": 3, "disagree": 0}, "mean_difference": -0.21, "mean_absolute_difference_as_percent_of_the_mean_size": 0.1, "mean_absolute_difference_in_changes_between_members_as_percent_of_their_mean_size": 4.3}, "PBEsol against r²SCAN": {"on_each_member's_sign": {"agree": 3, "disagree": 0}, "on_each_pair's_order": {"agree": 3, "disagree": 0}, "mean_difference": -0.08, "mean_absolute_difference_as_percent_of_the_mean_size": 0.0, "mean_absolute_difference_in_changes_between_members_as_percent_of_their_mean_size": 7.8}}}, {"quantity": "F 1s binding energy from the Fermi level, in eV", "methods_and_checks": ["Plane-wave PAW DFT in VASP 6.6.1, as the difference of total energies with and without a core hole, corrected on a surface for the hole's periodic images. Each functional takes the same structure, which r²SCAN+rVV10 in our DFT code relaxed, mostly from a learned potential's proposal. Each element's binding energies are tied to one measured line, so the functionals' agreement on their size shows little, and it's their changes between members that test them. The runs have a frozen core, and on our test molecules r²SCAN's 2p shifts of Al, Si, P and S were on average 6 to 7% larger than all-electron PySCF's, by up to 0.6 eV, and some metals' were off by as large a share or more. A small shift whose initial- and final-state parts nearly cancel can be off by a larger one. A member with unlike atoms of an element gives the sort that its note names. Unless the quantity names an element, that atom can be of another element from one member to the next, as the one that binds comes first. Outside metals each face has its own zero, its vacuum level, so a change of binding energy between faces includes that of their potentials, and spectra wouldn't show it as it stands. Members can differ in their site and coverage, and their own records have the known errors."], "members": [{"member": "CF", "note": "1s of F in CF, bonded to C; its sort is unchecked against measurements", "r²SCAN": 686.01, "RPBE": 686.05, "PBEsol": 686.09}, {"member": "CF2", "note": "1s of F in CF2, bonded to C; its sort is unchecked against measurements", "r²SCAN": 686.8, "RPBE": 686.77, "PBEsol": 686.82}, {"member": "CF3", "note": "1s of F in CF3, bonded to C, and to Ir of the surface; its sort is unchecked against measurements", "r²SCAN": 685.39, "RPBE": 685.31, "PBEsol": 685.35}], "agreement": {"margin": 0.1, "all methods": {"on_each_member's_sign": {"agree": 3, "disagree": 0}, "on_each_pair's_order": {"agree": 3, "disagree": 0}}, "RPBE against r²SCAN": {"on_each_member's_sign": {"agree": 3, "disagree": 0}, "on_each_pair's_order": {"agree": 3, "disagree": 0}, "mean_difference": -0.0233, "mean_absolute_difference_as_percent_of_the_mean_size": 0.0, "mean_absolute_difference_in_changes_between_members_as_percent_of_their_mean_size": 8.5}, "PBEsol against r²SCAN": {"on_each_member's_sign": {"agree": 3, "disagree": 0}, "on_each_pair's_order": {"agree": 3, "disagree": 0}, "mean_difference": 0.02, "mean_absolute_difference_as_percent_of_the_mean_size": 0.0, "mean_absolute_difference_in_changes_between_members_as_percent_of_their_mean_size": 8.5}}}, {"quantity": "shift from the substrate's own line, of a surface atom that the species has changed, in eV", "methods_and_checks": ["Plane-wave PAW DFT in VASP 6.6.1, as the difference of total energies with and without a core hole, corrected on a surface for the hole's periodic images. Each functional takes the same structure, which r²SCAN+rVV10 in our DFT code relaxed, mostly from a learned potential's proposal. Each element's binding energies are tied to one measured line, so the functionals' agreement on their size shows little, and it's their changes between members that test them. The runs have a frozen core, and on our test molecules r²SCAN's 2p shifts of Al, Si, P and S were on average 6 to 7% larger than all-electron PySCF's, by up to 0.6 eV, and some metals' were off by as large a share or more. A small shift whose initial- and final-state parts nearly cancel can be off by a larger one. A member with unlike atoms of an element gives the sort that its note names. Unless the quantity names an element, that atom can be of another element from one member to the next, as the one that binds comes first. Outside metals each face has its own zero, its vacuum level, so a change of binding energy between faces includes that of their potentials, and spectra wouldn't show it as it stands. Members can differ in their site and coverage, and their own records have the known errors."], "members": [{"member": "CF", "note": "4f7/2 of surface Ir bonded to 9 Ir, and to C of the species; its sort is unchecked against measurements", "r²SCAN": -0.19, "RPBE": -0.2, "PBEsol": -0.21}, {"member": "CF2", "note": "4f7/2 of surface Ir bonded to 9 Ir, and to C of the species; its sort is unchecked against measurements", "r²SCAN": 0.14, "RPBE": 0.1, "PBEsol": 0.08}, {"member": "CF3", "note": "4f7/2 of surface Ir bonded to 9 Ir, and to F of the species; its sort is unchecked against measurements", "r²SCAN": -0.5, "RPBE": -0.5, "PBEsol": -0.48}], "agreement": {"margin": 0.1, "all methods": {"on_each_member's_sign": {"agree": 2, "disagree": 0, "too_close_to_tell": 1}, "on_each_pair's_order": {"agree": 3, "disagree": 0}}, "RPBE against r²SCAN": {"on_each_member's_sign": {"agree": 2, "disagree": 0, "too_close_to_tell": 1}, "on_each_pair's_order": {"agree": 3, "disagree": 0}, "mean_difference": -0.0167, "mean_absolute_difference_as_percent_of_the_mean_size": 6.0, "mean_absolute_difference_in_changes_between_members_as_percent_of_their_mean_size": 6.2}, "PBEsol against r²SCAN": {"on_each_member's_sign": {"agree": 2, "disagree": 0, "too_close_to_tell": 1}, "on_each_pair's_order": {"agree": 3, "disagree": 0}, "mean_difference": -0.02, "mean_absolute_difference_as_percent_of_the_mean_size": 12.0, "mean_absolute_difference_in_changes_between_members_as_percent_of_their_mean_size": 12.5}}}]}